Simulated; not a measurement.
{"formula": "HfNbMo6", "space_group": "Amm2", "property": "orbital make-up of the electronic states", "method": {"name": "r²SCAN, with Löwdin's projections of the states", "program": "our DFT code", "known_error": "In our tests on 61 crystals, our DFT code and VASP agreed within 0.05 eV on a centre and 1 point on a share nine times in ten, but another choice of orbitals often changes a share by 10 to 60% of itself, and typically moves a centre by 0.1 eV, or by 0.3 for an early metal's d and 0.7 for a metal's p."}, "notes": ["Our DFT code projects the states on free atoms' orbitals, made orthogonal by Löwdin's method, and our own script averages over energy, so counts and shares are approximate.", "A shell's centre is the mean energy of the middle 80% of its filled states, over all its element's atoms, and its marks are the means around their 10% and 90% points. Its count includes its share of the bonds, so a formally empty shell has one too.", "Energies are from the Fermi level, and states are counted down to −17 eV. A shell may have gaps between its marks, so its centre is a mean and needn't be a level. Weight in a distant band can pull a mark far out, and the centre too.", "Densities of states are of both spins, and are converged to about 5%, except beside narrow peaks and in dips. Those at the Fermi level are averaged over about 0.1 eV, so beside a steep edge they take in its tail.", "The rest of the states lies in shells that aren't named, such as most elements' outer s, or in no orbital, as between the atoms. Most metals' empty p shells aren't projected on, so their neighbours' counts and shares take in part of that weight.", "These states are calculated without spin–orbit coupling, which would split Hf 5d."], "structure": {"cell": {"a": 4.513, "b": 6.413, "c": 9.066}, "sites": [["Hf", "2a", 0, 0, 0], ["Nb", "2b", 0.5, 0, 0.2491], ["Mo", "2a", 0, 0, 0.4999], ["Mo", "2b", 0.5, 0, 0.7505], ["Mo", "4d", 0, 0.247, 0.7501], ["Mo", "4e", 0.5, 0.2428, 0.4996]], "relaxed_in": "r²SCAN", "starting_structure": "a calculated one from the Alexandria database"}, "values": {"filled_shells": {"Hf 5d": {"electrons_per_atom": 3.1, "centre_eV": -2.09, "lower_mark_eV": -4.0, "upper_mark_eV": -0.5}, "Nb 4d": {"electrons_per_atom": 4.2, "centre_eV": -2.26, "lower_mark_eV": -4.1, "upper_mark_eV": -0.7}, "Mo 4d": {"electrons_per_atom": 5.2, "centre_eV": -2.32, "lower_mark_eV": -4.1, "upper_mark_eV": -0.7}}, "states_at_the_fermi_level_per_eV_per_atom": 0.54, "mean_states_per_eV_per_atom_in_ranges_from_the_fermi_level": {"−1.5 to 0 eV": 1.13, "−0.3 to 0 eV": 0.62, "0 to 0.3 eV": 0.45, "0 to 1.5 eV": 0.61}, "shares_at_the_fermi_level_percent": {"Mo 4d": 64, "Nb 4d": 9, "Hf 5d": 8, "the rest": 19}, "states_at_the_fermi_level_per_eV_per_atom_of_its_element": {"Hf 5d": 0.36, "Nb 4d": 0.37, "Mo 4d": 0.46}}, "ground_state": {"method": "r²SCAN", "program": "our DFT code", "energy_above_hull_meV_per_atom": 54, "magnetic_order": "none"}, "notes_on_the_results": {"notes": ["Within 1.5 eV of the Fermi level the density of states, per eV and atom and averaged over about 0.1 eV, is highest (1.52) at −1.00 eV. It stays above half of that from −2.83 to −0.33 eV, which reaches beyond those 1.5 eV. Within 1.5 eV of the Fermi level it is lowest (0.42) at +0.80 eV."]}, "run_times": {"this_property": ["Our DFT code, r²SCAN single point with density of states (8 atoms, 392 k-points, 2,535-point k-mesh for the density of states): 52 s on 16 vCPUs (AMD EPYC)."]}}